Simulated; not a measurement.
{"material": "amorphous Ge₁₈Te₈₂", "family": "infrared chalcogenide glasses", "design": {"base": "Te", "second": "Ge", "second_percent": 18, "third": null, "third_percent": 0, "fourth": null, "fourth_percent": 0}, "nominal_atomic_percent": {"Ge": 18.0, "Te": 82.0}, "method": "One cell of this glass, which learned potentials quenched from the melt and DFT then relaxed. One cell's values scatter about the glass's. The melts were cooled under a load, which was chosen to bring six trial glasses near their measured densities. So fast a quench leaves more disorder than a real glass has, and the composition may really crystallise or unmix. VASP then calculated the cells in r²SCAN+rVV10 at one k-point, without spin. A cell counts as relaxed if no force is over 0.15 eV/Å. A learned potential proposes how the ions follow a strain or a field, and directions in which it slides are pinned. That can leave one cell's modulus a fifth too high. The moduli are Voigt's averages, an upper bound. Neighbours are counted within 0.4 Å of the sum of their covalent radii but not across four-membered rings, and their means are over the atoms. The mean bond length averages each kind of bond's median. The formation energy is from the elements' crystals and molecules, whose runs had their own cutoff and k-meshes, with no correction. The electrons' responses are plain r²SCAN's. The spectrum is of independent electrons on a finer mesh, with the empty bands raised by HSE06's shift. Tauc's line is fitted where α is 100,000 to 400,000 per cm. The index is at 1550 nm, from that spectrum alone. The index leaves out the defects' absorption, below the Tauc gap or under 0.25 eV in r²SCAN. A nearly gapless cell's index can be a fifth from the others'.", "check_against_measurements": {"summary": "Against measurements on chalcogenide films and glasses, this method's mean error, and its root-mean-square error in a change, were: density 3% low and 4% (32 cases, and 1 with no value); Young's modulus 14% low and 20% (32 cases); index 7% high and 11% (18 cases); dielectric constant κ 4% high and 24% (8 cases, and 2 with no value); Tauc gap 22% low and 29% (27 cases). Over amorphous materials of all sorts, they were 1% high and 2% for 50 bond lengths, and 1% high and 13% for 53 coordination numbers. Between like materials the Tauc gap did no better than predicting no change. There were too few cases to judge dielectric constant κ. No formation energy or thermal conductivity was compared.", "properties": {"density": {"bar": "met", "least_change_taken_as_resolved": "10%"}, "Young's modulus": {"bar": "missed, with an error in a change of 20%, against a bar of 13% and 44% for predicting no change", "least_change_taken_as_resolved": "22%"}, "refractive index": {"bar": "missed, with an error in a change of 11%, against a bar of 3.5% and 22% for predicting no change", "least_change_taken_as_resolved": "13%"}, "mean bond length": {"bar": "missed, with an error in a change of 2.7% among films, against a bar of 2% and 22% for predicting no change", "least_change_taken_as_resolved": "4%"}, "mean coordination number": {"bar": "missed, with an error in a change of 13% (15% among films), against a bar of 10% and 69% for predicting no change", "least_change_taken_as_resolved": "17%"}}, "failed": {"Tauc gap, between like materials": "an error in a change of 29%, against a bar of 9% and 24% for predicting no change"}}, "atoms_in_the_cell": {"Ge": 18, "Te": 82}, "density_g_per_cm3": 5.445, "youngs_modulus_gpa": 21.209, "mean_coordination": 2.62, "mean_bond_length_angstrom": 2.747, "formation_energy_ev_per_atom": 0.08, "bulk_modulus_gpa": 15.937, "shear_modulus_gpa": 8.296, "failures": [], "structure_from_the_learned_potential": {"cubic_cell_side_angstrom": 15.088, "positions_angstrom": {"Ge": [[10.644, 6.939, 6.333], [12.636, 12.926, 11.657], [6.054, 14.482, 1.708], [2.964, 1.602, 6.795], [4.685, 13.57, 8.269], [5.084, 11.277, 5.492], [2.979, 1.566, 9.319], [9.172, 2.251, 6.365], [2.199, 8.454, 8.953], [8.07, 9.804, 5.614], [12.904, 12.748, 0.173], [10.344, 8.456, 10.972], [13.661, 13.536, 4.094], [14.724, 8.961, 6.047], [13.5, 6.733, 9.32], [1.255, 13.907, 1.571], [0.632, 1.729, 3.839], [12.619, 2.891, 8.084]], "Te": [[6.686, 12.079, 9.124], [11.013, 11.156, 1.377], [5.557, 5.58, 3.998], [3.478, 4.229, 7.137], [8.611, 8.696, 3.276], [3.327, 14.338, 3.117], [11.459, 8.238, 15.031], [3.101, 14.216, 10.222], [11.394, 14.332, 13.469], [4.363, 11.242, 2.991], [5.697, 8.829, 6.274], [7.88, 8.654, 14.544], [11.858, 0.562, 9.115], [13.537, 11.074, 13.179], [7.454, 12.388, 5.715], [14.252, 11.272, 7.121], [8.156, 11.465, 0.214], [12.159, 14.974, 2.51], [4.75, 8.078, 9.496], [6.357, 5.306, 12.917], [10.045, 13.176, 3.202], [0.798, 2.645, 10.298], [5.509, 0.555, 6.906], [11.476, 4.998, 0.697], [0.061, 7.712, 12.765], [8.104, 1.394, 4.145], [15.079, 15.058, 5.65], [14.675, 4.858, 0.867], [2.399, 5.428, 0.724], [5.19, 8.43, 0.098], [1.888, 8.071, 2.918], [3.117, 4.102, 13.493], [5.347, 12.404, 0.08], [13.443, 6.728, 6.711], [8.415, 5.162, 11.091], [8.086, 5.779, 5.468], [14.869, 1.028, 1.445], [2.05, 9.79, 0.742], [10.015, 9.441, 7.319], [7.648, 4.023, 7.535], [8.196, 4.704, 1.0], [3.202, 2.058, 3.445], [8.572, 1.877, 11.985], [5.318, 8.519, 2.932], [3.078, 12.208, 6.788], [1.293, 10.662, 9.979], [5.394, 13.867, 12.678], [8.639, 7.435, 9.266], [14.468, 14.48, 10.616], [0.1, 3.283, 7.666], [2.595, 4.897, 4.563], [9.813, 3.089, 2.694], [14.389, 4.739, 13.199], [5.415, 11.341, 11.464], [14.806, 4.089, 4.388], [12.9, 2.367, 12.758], [1.909, 13.243, 14.257], [8.437, 14.253, 12.8], [8.667, 14.534, 0.605], [2.104, 9.669, 12.461], [12.585, 9.124, 9.827], [3.035, 1.438, 14.2], [0.967, 6.371, 10.004], [2.152, 8.365, 6.35], [4.372, 7.376, 12.205], [11.519, 3.255, 5.747], [15.009, 0.202, 13.26], [12.052, 12.048, 5.507], [11.295, 2.306, 15.055], [15.045, 11.902, 2.59], [10.872, 12.214, 9.852], [14.283, 8.739, 0.202], [5.757, 1.325, 14.923], [11.166, 7.696, 3.815], [14.22, 8.498, 3.505], [4.747, 3.081, 10.495], [12.012, 4.674, 9.96], [9.363, 0.112, 7.818], [5.745, 3.721, 1.827], [6.963, 1.448, 9.717], [10.586, 6.65, 12.845], [9.449, 10.784, 11.753]]}}, "structure_relaxed_by_dft": {"cubic_cell_side_angstrom": 15.311, "positions_angstrom": {"Ge": [[10.764, 7.02, 6.498], [12.695, 12.963, 12.316], [6.018, 14.761, 1.831], [3.159, 1.376, 6.57], [4.769, 13.596, 8.396], [5.14, 11.424, 5.449], [2.898, 1.24, 9.121], [9.461, 2.399, 6.423], [2.217, 8.366, 9.007], [8.158, 9.88, 5.756], [12.962, 13.151, 0.655], [10.38, 8.459, 11.217], [13.87, 13.97, 4.244], [14.914, 9.133, 6.128], [13.561, 6.847, 9.42], [1.222, 14.137, 1.56], [0.712, 1.85, 3.845], [12.949, 3.064, 8.025]], "Te": [[6.731, 12.114, 9.336], [11.031, 11.803, 2.03], [5.701, 5.79, 4.017], [3.625, 4.027, 7.204], [8.719, 8.727, 3.461], [3.272, 14.581, 3.111], [11.851, 8.08, 15.247], [3.197, 14.272, 10.348], [11.539, 14.716, 13.947], [4.224, 11.422, 2.965], [5.727, 9.007, 6.295], [8.323, 9.096, 14.834], [12.268, 0.742, 9.038], [12.998, 10.987, 14.085], [7.545, 12.466, 5.88], [14.366, 11.442, 7.335], [8.369, 11.914, 0.464], [12.359, 0.185, 2.676], [4.736, 7.83, 9.567], [6.202, 5.006, 12.76], [9.924, 14.111, 3.459], [0.773, 2.38, 10.203], [5.699, 0.294, 6.973], [11.796, 5.152, 0.733], [0.098, 7.834, 12.778], [8.322, 1.613, 4.197], [15.252, 0.241, 5.784], [15.081, 5.087, 0.598], [2.58, 5.648, 0.494], [5.613, 8.602, 15.266], [1.73, 8.256, 2.806], [3.192, 4.127, 13.587], [5.473, 12.644, 0.139], [13.579, 6.911, 6.789], [8.561, 5.231, 11.188], [8.081, 5.825, 5.612], [15.078, 1.064, 1.48], [1.95, 10.245, 0.845], [10.102, 9.563, 7.485], [7.761, 3.964, 7.657], [8.327, 4.849, 1.023], [3.287, 2.122, 3.353], [8.635, 1.875, 12.11], [5.336, 8.784, 2.659], [3.141, 12.367, 6.788], [1.541, 10.69, 9.943], [5.627, 14.127, 12.995], [8.76, 7.511, 9.364], [14.736, 14.093, 11.15], [0.243, 3.427, 7.666], [2.752, 4.974, 4.593], [10.104, 3.313, 2.591], [14.645, 4.757, 13.192], [5.501, 11.583, 11.733], [15.249, 4.291, 4.336], [13.216, 2.332, 12.837], [1.795, 13.308, 14.496], [8.601, 14.545, 13.089], [8.758, 14.931, 0.873], [2.03, 9.851, 12.523], [12.643, 9.215, 10.108], [3.094, 1.468, 14.33], [0.817, 6.428, 10.12], [2.086, 8.35, 6.402], [4.591, 7.256, 12.268], [11.725, 3.51, 5.74], [15.305, 0.204, 13.463], [12.348, 12.51, 5.815], [11.506, 2.37, 15.125], [15.182, 12.236, 2.751], [11.046, 12.271, 10.408], [14.588, 8.657, 0.15], [5.79, 1.335, 15.205], [11.241, 7.736, 3.94], [14.399, 8.71, 3.565], [4.697, 2.879, 10.16], [12.198, 4.682, 9.984], [9.855, 0.187, 7.764], [5.967, 3.817, 1.981], [7.102, 1.375, 9.753], [10.504, 6.504, 12.964], [9.467, 10.709, 12.181]]}}, "run_times": ["melt and quench on a learned NEP in LAMMPS, and an anneal on PET-MAD-S 1.6, 6 runs (100 atoms): 797 to 1,268 s each on 4 vCPUs (AMD EPYC).", "r²SCAN+rVV10 relaxation in VASP, 6 runs (100 atoms): 1,145 to 1,983 s each on 16 vCPUs (AMD EPYC, Intel Xeon).", "a step, with no result, 4 runs: 60 to 135 s each on 16 vCPUs (AMD EPYC, Intel Xeon).", "r²SCAN+rVV10 elastic constants in VASP, 6 runs (100 atoms): 953 to 1,528 s each on 16 vCPUs (AMD EPYC, Intel Xeon).", "HSE06 levels in VASP, 4 runs (100 atoms): 175 to 320 s each on 16 vCPUs (AMD EPYC, Intel Xeon).", "r²SCAN optical spectrum in VASP, 4 runs (100 atoms): 408 to 884 s each on 16 vCPUs (AMD EPYC, Intel Xeon)."]}